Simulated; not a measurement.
{"formula": "BaAg2SiTeSe3", "space_group": "Cm", "property": "phonon spectrum", "method": {"name": "harmonic phonons by finite displacements in r²SCAN+rVV10", "program": "Our DFT code for the forces and phonopy 4.13 for the interpolation, with our own scripts for the force constants and sums", "known_error": "In our tests of r²SCAN, 11 of 136 crystals with a measured structure had an imaginary mode, and in 7 crystals whose lowest mode was at 20i to 73i cm⁻¹, VASP's lay within 9 cm⁻¹ of it."}, "notes": ["The force constants are from frozen waves at 6 distinct wavevectors, on a superlattice that is at least 13 Å across.", "The LO–TO splitting is from Born charges and ε∞ found by perturbation theory in our DFT code with r²SCAN.", "The optical frequencies at Γ are without the shift of the longitudinal modes.", "The zone's boundary is listed only where a wave doubles the cell.", "The dispersion's lines are in the reciprocal axes of the conventional cell, and run from Γ up to the wave that doubles the primitive cell. A point with * is interpolated, which is least sure for the lowest branches, and can make a real mode imaginary. At ζ = 0 the longitudinal modes have their shift for that direction.", "A negative frequency is an imaginary one.", "Wavevectors q are in the reciprocal axes of the conventional cell. After ≡ comes the shortest equivalent one.", "The values leave out spin–orbit coupling.", "The remaining notes are on the crystal's structure and ground state.", "r²SCAN+rVV10 puts Cu's and Ag's filled d levels too high, so such a compound's gap is typically 0.6 to 1.1 eV too narrow, and can close."], "caution": "Some of these results are doubtful; see the notes after them.", "structure": {"cell": {"a": 8.389, "b": 9.984, "c": 6.594, "beta": 128.26}, "sites": [["Ag", "4b", 0, 0.2438, 0], ["Ba", "2a", 0.4868, 0, 0.4594], ["Si", "2a", 0.022, 0, 0.5097], ["Te", "2a", 0.6654, 0, 0.0955], ["Se", "2a", 0.0291, 0, 0.8608], ["Se", "4b", 0.1684, 0.1894, 0.503]], "relaxed_in": "r²SCAN+rVV10", "starting_structure": "a calculated one from the Open Quantum Materials Database"}, "values": {"has_imaginary_modes": true, "most_imaginary_frequency_cm-1": -11, "most_imaginary_at": "Γ", "highest_frequency_cm-1": 428, "optical_frequencies_at_gamma_cm-1": [-11, 31, 33, 48, 70, 73, 88, 100, 103, 110, 118, 120, 129, 134, 152, 161, 178, 210, 368, 405, 415], "highest_longitudinal_frequency_at_gamma_cm-1": 428, "frequencies_at_zone_boundary_cm-1": {"q = (0, 0, 1/2)": [14, 26, 34, 38, 42, 44, 57, 82, 85, 85, 89, 105, 106, 112, 119, 139, 141, 148, 150, 176, 213, 376, 414, 424], "q = (1, 0, 0) ≡ (0, 1, 0)": [18, 25, 32, 35, 40, 42, 65, 69, 76, 88, 92, 103, 105, 115, 122, 136, 146, 147, 155, 172, 213, 379, 416, 418], "q = (1/2, 1/2, 0)": [20, 29, 41, 42, 49, 58, 59, 65, 73, 81, 91, 94, 103, 120, 124, 132, 142, 148, 159, 175, 213, 380, 409, 424], "q = (1/2, 1/2, 1/2)": [23, 26, 39, 44, 49, 61, 62, 65, 74, 80, 90, 95, 106, 114, 122, 134, 143, 149, 156, 175, 213, 373, 416, 425], "q = (1, 0, 1/2)": [24, 32, 35, 39, 55, 66, 68, 69, 72, 88, 93, 94, 98, 113, 129, 131, 144, 146, 157, 174, 212, 384, 422, 428]}, "dispersion_cm-1": {"(ζ, 0, 0)": {"ζ = 0": [-11, 0, 0, 0, 31, 33, 48, 71, 73, 100, 101, 103, 111, 118, 121, 129, 134, 156, 163, 178, 210, 382, 406, 415], "ζ = 1/4*": [6, 19, 21, 36, 39, 39, 50, 68, 71, 94, 99, 100, 109, 116, 122, 128, 140, 154, 162, 178, 211, 382, 407, 418], "ζ = 1/2*": [21, 30, 31, 47, 49, 50, 56, 61, 78, 88, 96, 96, 103, 114, 125, 130, 145, 145, 160, 176, 212, 382, 410, 422], "ζ = 3/4*": [21, 29, 31, 41, 43, 49, 63, 64, 81, 91, 92, 96, 109, 110, 123, 131, 145, 148, 157, 173, 213, 380, 414, 421], "ζ = 1": [18, 25, 32, 35, 40, 42, 65, 69, 76, 88, 92, 103, 105, 115, 122, 136, 146, 147, 155, 172, 213, 379, 416, 418]}, "(0, ζ, 0)": {"ζ = 0": [-11, 0, 0, 0, 31, 33, 48, 70, 73, 88, 103, 110, 115, 120, 121, 129, 134, 152, 161, 181, 210, 368, 405, 428], "ζ = 1/4*": [-9, 11, 15, 30, 32, 38, 50, 68, 74, 88, 102, 106, 109, 115, 120, 130, 142, 152, 160, 180, 211, 370, 406, 427], "ζ = 1/2*": [12, 22, 27, 33, 36, 57, 59, 65, 75, 87, 89, 100, 104, 116, 119, 133, 146, 153, 159, 175, 212, 374, 410, 423], "ζ = 3/4*": [18, 29, 32, 35, 37, 44, 69, 72, 76, 83, 89, 100, 104, 115, 119, 136, 144, 151, 157, 172, 213, 377, 414, 420], "ζ = 1": [18, 25, 32, 35, 40, 42, 65, 69, 76, 88, 92, 103, 105, 115, 122, 136, 146, 147, 155, 172, 213, 379, 416, 418]}, "(0, 0, ζ)": {"ζ = 0": [-11, 0, 0, 0, 31, 33, 48, 72, 73, 91, 100, 104, 117, 118, 125, 129, 134, 153, 166, 178, 210, 375, 412, 415], "ζ = 1/24*": [-11, 4, 5, 11, 32, 33, 48, 72, 73, 90, 100, 104, 117, 117, 125, 129, 135, 153, 165, 178, 210, 375, 412, 415], "ζ = 1/8*": [-10, 14, 15, 31, 33, 38, 47, 69, 74, 88, 100, 103, 111, 117, 124, 130, 140, 153, 163, 178, 211, 375, 412, 416], "ζ = 1/4*": [4, 25, 28, 34, 41, 56, 57, 60, 74, 85, 96, 101, 104, 116, 122, 134, 147, 151, 156, 177, 212, 376, 412, 420], "ζ = 3/8*": [11, 30, 36, 36, 42, 42, 62, 74, 80, 88, 89, 100, 104, 116, 119, 138, 144, 150, 151, 176, 212, 376, 413, 423], "ζ = 1/2": [14, 26, 34, 38, 42, 44, 57, 82, 85, 85, 89, 105, 106, 112, 119, 139, 141, 148, 150, 176, 213, 376, 414, 424]}}, "density_of_states": {"bin_width_cm-1": 25, "percent_of_modes": [5, 15, 14, 14, 14, 11, 8, 2, 4, 0, 0, 0, 0, 0, 1, 3, 7, 1], "percent_imaginary": 0.2}, "mean_frequency_cm-1": null, "zero_point_energy_meV_per_atom": null, "vibrational_entropy_J_per_K_mol_atoms": null, "isochoric_heat_capacity_J_per_K_mol_atoms": null}, "ground_state": {"method": "r²SCAN+rVV10", "program": "our DFT code", "energy_above_hull_meV_per_atom": 46, "magnetic_order": "none"}, "notes_on_the_results": {"notes": ["There are imaginary modes at 1 of the 6 wavevectors that were calculated. The lowest calculated mode is 11i cm⁻¹ at Γ. It has 97% of its kinetic energy on Ag, and moves the atoms mostly along a. Ag moves furthest. So the crystal would probably distort at 0 K, unless zero-point motion prevents it. Heat can make such a structure stable, which harmonic phonons can't show.", "The sums over the modes don't count as values, since they need every mode to be real. With every imaginary mode, which is 0.2% of all, taken as a real one of the same size, the sums over the zone give a mean frequency of 134 cm⁻¹, a zero-point energy of 25.0 meV per atom, and at 298 K an entropy of 44.6 and a heat capacity of 23.6 J/(K·mol of atoms). The lowest gap in the spectrum runs from 166 to 172 cm⁻¹."]}, "run_times": {"this_property": ["Our DFT code, r²SCAN+rVV10 single point, 121 runs: from 10 s (8 atoms, 288 k-points) to 89 s (16 atoms, 144 k-points) on 16 vCPUs, summing to 91 min.", "Our DFT code, r²SCAN DFPT permittivity and Born charges with their ground state (8 atoms, 5×5×5 k-mesh, further k-points of its own for the field's response): 1.8 min on 16 vCPUs (Intel Xeon).", "phonopy, phonon spectrum and thermal properties from given force constants (8 atoms): 3 s on 4 vCPUs (AMD EPYC).", "phonopy, phonon density of states from given force constants (8 atoms): 2 s on 4 vCPUs (AMD EPYC).", "phonopy, phonon dispersion from given force constants (8 atoms): 2 s on 4 vCPUs (AMD EPYC).", "Together these used 25 vCPU-hours."]}}